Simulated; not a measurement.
{"formula": "NbSi", "space_group": "P2_12_12_1", "property": "plasma frequency and Fermi velocity", "method": {"name": "r²SCAN", "program": "The DFT code and BoltzTraP2 26.3.1", "known_error": "In our tests on 28 metals, its plasma frequencies missed the measured ones by 13% in the median and were mostly too high, most of all in the magnets Fe and FeSn, at 1.7 and 2.6 times the measured."}, "notes": ["BoltzTraP2 interpolated the bands from 945 irreducible k-points. The sums over the Fermi surface are at 300 K, without spin–orbit coupling. The plasma frequency is Drude's, unscreened. All electrons are taken to have one mean free path λ, which isn't calculated. Correlations that make electrons heavier are left out."], "structure": {"cell": {"a": 5.008, "b": 5.407, "c": 9.291}, "sites": [["Nb", "4a", 0.1188, 0.1146, 0.223], ["Nb", "4a", 0.1252, 0.3855, 0.551], ["Si", "4a", 0.112, 0.5076, 0.8159], ["Si", "4a", 0.1455, 0.887, 0.4709]], "relaxed_in": "r²SCAN", "starting_structure": "a calculated one from the Alexandria database"}, "values": {"plasma_frequency_eV": 2.17, "rms_fermi_velocity_1e5_m_per_s": 2.79, "resistivity_times_mean_free_path_1e-16_ohm_m2": 30.5, "lowest_plasma_frequency_eV": 1.76, "highest_plasma_frequency_eV": 2.45, "resistivity_times_mean_free_path_along_best_axis_1e-16_ohm_m2": 25.3, "resistivity_times_mean_free_path_along_worst_axis_1e-16_ohm_m2": 46.7}, "ground_state": {"method": "r²SCAN", "program": "dft", "energy_above_hull_meV_per_atom": 110, "magnetic_order": "none"}, "notes_on_the_results": {"notes": ["The plasma frequency is 2.45 eV along c, 2.26 along b and 1.76 along a, with a root mean square of 2.17. On their own k-mesh, these sums have 0.37 states per eV and atom at the Fermi level.", "The resistivity times λ is 25.3 × 10⁻¹⁶ Ω m² along c, 26.7 along b and 46.7 along a, with a harmonic mean of 30.5.", "The remaining notes are on the crystal's structure and ground state.", "Another structure of this formula, one from Alexandria in space group Cmcm, lies 68 meV per atom below the crystal."]}, "run_times": {"this_property": ["r²SCAN single point with band energies, 7 runs (16 atoms, 180 k-points): from 11 s (bands at 69 k-points) to 57 s (bands at 320 k-points) on 16 vCPUs, summing to 3.9 min.", "BoltzTraP2, band interpolation and Boltzmann transport, 4 runs (16 atoms, 7 bands): from 3 s (69 irreducible k-points) to 6 s (945 irreducible k-points) on 4 vCPUs, summing to 15 s.", "Together these used 63 vCPU-minutes."]}}